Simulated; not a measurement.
{"formula": "Tl5Se2I", "space_group": "I4/mcm", "property": "Bader charges", "method": {"name": "r²SCAN+rVV10, with Bader's analysis of the density", "program": "our DFT code", "known_error": "In our tests on over 100 crystals, our DFT code's and VASP's mean charges of an element differed by 0.01 e in the median, and by about 0.3 e at most, in perchlorates, where our DFT code's match a calculation with all the electrons."}, "notes": ["A Bader charge is not an oxidation state: in a salt it's usually smaller, and in an alloy it also counts how the atoms share the space.", "Our own script averages the atoms' charges, and gives any maximum of the density on a bond between two like atoms of a non-metal or metalloid to those atoms.", "The values leave out spin–orbit coupling.", "The remaining notes are on the crystal's structure and ground state.", "Without spin–orbit coupling, a narrow gap in r²SCAN+rVV10 of a compound of Sb, Te, Hg or Tl can be too wide as well as too narrow.", "With spin–orbit coupling a gap in r²SCAN+rVV10 is usually too narrow, so it needn't be nearer the real one than the gap without."], "structure": {"cell": {"a": 8.671, "c": 13.521}, "sites": [["Tl", "4c", 0, 0, 0], ["Tl", "16l", 0.1436, 0.6436, 0.1399], ["Se", "8h", 0.3385, 0.8385, 0], ["I", "4a", 0, 0, 0.25]], "relaxed_in": "r²SCAN+rVV10", "starting_structure": "a calculated one from the Materials Project"}, "values": {"mean_charges_e": {"Tl": 0.47, "Se": -0.9, "I": -0.58}, "mean_basin_volumes_Å3": {"Tl": 30.0, "Se": 31.4, "I": 41.2}}, "ground_state": {"method": "r²SCAN+rVV10", "program": "our DFT code", "energy_above_hull_meV_per_atom": 0, "magnetic_order": "none"}, "run_times": {"this_property": ["Our DFT code, r²SCAN+rVV10 single point with Bader charges (16 atoms, 75 k-points): 35 s on 4 vCPUs (AMD EPYC)."]}}